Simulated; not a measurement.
{"formula": "Ca2Ag6P5", "space_group": "I4/mmm", "property": "electric field gradients and quadrupole couplings", "method": {"name": "r²SCAN", "program": "dft", "known_error": "In our tests on 74 crystals, 83 quadrupole couplings of various elements lay typically 10% from the measured ones, and within 25% four times in five, though small ones can be far off."}, "notes": ["The gradients are for atoms at rest. Vzz is the tensor's principal value of largest size. A coupling is the size of eQVzz/h, for the isotope's tabulated quadrupole moment Q (Stone, IAEA, INDC(NDS)-0833, 2021). A site's number counts its element's sites in the structure's order."], "caution": "Some of these results are doubtful; see the notes after them.", "structure": {"cell": {"a": 4.227, "c": 27.632}, "sites": [["Ca", "4e", 0, 0, 0.1499], ["Ag", "4d", 0, 0.5, 0.25], ["Ag", "8g", 0, 0.5, 0.056], ["P", "2a", 0, 0, 0], ["P", "4e", 0, 0, 0.3061], ["P", "4e", 0, 0, 0.3858]], "relaxed_in": "r²SCAN", "starting_structure": "a guess, made by putting other elements into another crystal's structure, and relaxing or resizing it with learned potentials"}, "values": {"sites": {"Ca": {"Vzz_1e21_V_per_m2": -0.09, "asymmetry": 0.0, "Vzz_axis": "along c", "isotope": "43Ca", "quadrupole_coupling_size_MHz": 0.086, "highest_NQR_line_MHz": 0.019}, "Ag1": {"Vzz_1e21_V_per_m2": -2.67, "asymmetry": 0.0}, "Ag2": {"Vzz_1e21_V_per_m2": 4.28, "asymmetry": 0.55}, "P1": {"Vzz_1e21_V_per_m2": 0.89, "asymmetry": 0.0}, "P2": {"Vzz_1e21_V_per_m2": 7.06, "asymmetry": 0.0}, "P3": {"Vzz_1e21_V_per_m2": 8.43, "asymmetry": 0.0}}}, "ground_state": {"method": "r²SCAN", "program": "dft", "energy_above_hull_meV_per_atom": 117, "magnetic_order": "none"}, "notes_on_the_results": {"notes": ["At Ca, a coarser mesh of k-points changes the gradient by 7%.", "At Ag1, Ag2, P1, P2 and P3, a coarser mesh of k-points may change the gradient by up to a quarter, or by 0.04 × 10²¹ V/m² where it is small."]}, "run_times": {"this_property": ["r²SCAN single point with electric field gradients (13 atoms, 1,125 k-points): 10 s on 16 vCPUs (AMD EPYC).", "r²SCAN single point with electric field gradients (13 atoms, 400 k-points): 29 s on 4 vCPUs (Intel Xeon).", "Together these used 4.6 vCPU-minutes."]}}